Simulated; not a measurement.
{"defect": "interstitial N", "place": "1.4 Å from the electrode's outer plane at interface 1", "stack": "monoclinic HfO₂(001) between TiN(111) electrodes", "series": ["Interstitial N, in a stack of monoclinic HfO₂(001) between TiN(111) electrodes, by its depth", "Interstitials at interface 1, in a stack of monoclinic HfO₂(001) between TiN(111) electrodes, by the element", "Interstitial N at the interface, for monoclinic HfO₂ between electrodes, by the electrode"], "model": "The clean cell has 356 atoms and an area of 159 Å², with sides of 15.3 and 10.4 Å. It repeats the electrode and the oxide with no vacuum, so it's a shorted capacitor with two interfaces, whose outer planes of metal are 18.3 Å apart. The electrode is 7 atomic planes of rock-salt TiN(111), ending in Ti. It's strained by +2.5% and 0.0% in the plane, to fit the oxide, which has r²SCAN's lattice. The oxide has its exact formula, with no further oxygen for the electrode. From interface 1 to 2, its planes of 12 cations have 12, 24, 24, 24, 24, 24 and 12 O atoms before, between and after them. The learned potential PET-MAD annealed its faces from 2200 K, with springs that kept the electrode whole and the layers from mixing. r²SCAN took the lowest of 3 such stacks, tried 28 local disturbances on it (none of the last round lowered it by over 0.06 eV), and relaxed its atoms and period. It is one model, and a real interface has many structures.", "method": "Plane-wave PAW DFT, with waves that fade out about a cutoff of 510 eV and end at 561, a shifted 2×2×1 k-mesh and 0.2 eV of Gaussian smearing, extrapolated to none. The meta-GGA r²SCAN relaxed all the atoms. The screened hybrid HSE06, the meta-GGA LAK and the GGA PBEsol are single points on its structures. Each functional's last run had a search for lower electronic states, and a free spin unless a note says otherwise. A hybrid gives the oxide the widest gap of these, and is the least suited to the metal. The learned potential PET-MAD tried it in 14 voids of this region, and relaxed 30 more starts around the best. r²SCAN relaxed 4 of the resulting forms. Before r²SCAN's lowest form was chosen, another learned potential relaxed 64 distortions of the best so far, and r²SCAN relaxed 1 of the new forms that it gave. The lattice is the clean stack's. Every formation energy includes r²SCAN's step to a 4×4×1 mesh, which is +0.02 eV. The oxide's band edges are its bulk's in the same functional, lined up by the potential at its inner atoms. The cell is neutral, so any charge on the defect comes from the electrodes, whose Fermi level sets it. Every value is for this cell's 6.3 × 10¹³ defects per cm², with no correction to a lone defect. Inside the oxide that density favours smaller charges, lowers a positive defect's levels and raises a negative one's. No value has vibrations or temperature.", "known_errors": "Against 10 measured barriers for electrons, in stacks with stoichiometric interfaces, HSE06 was 1.34 eV off on average (42% of their size), mostly too low. That failed our check, as it did no better between like cases than predicting no change. Against 8 measured barriers for electrons, in stacks with oxidised interfaces, HSE06 was 0.80 eV off on average (25% of their size), mostly too low. That failed our check, as it did no better between like cases than predicting no change. A defect's shift of the barrier had the measured sign in 9 of 9 cases in HSE06, as a median over sites, though 7 of those medians were under 0.1 eV. No formation energy or size of a shift was checked. Where this model's barriers differ from a real gate's, a defect inside the oxide can take another charge there, and its energy differs by about its charge times that. In r²SCAN, doubling the cell's area (at one k-point) lowered the formation energies of charged defects inside the oxide by 0.07 to 0.21 eV in HfO₂ (four cases, averaging 3.5% of their mean size) and by 0.4 to 0.5 eV in SiO₂ (three, 23%). It moved two in amorphous Al₂O₃ by −0.1 and +0.7 eV, the second of which had rebuilt the small cell's glass, and two at an interface by up to 0.06 eV. A harder search, from other random starts, agreed within 0.02 eV in 22 of 23 sampled cases, and lowered one O vacancy in a glass by 1.4 eV (23%). Both used only PET-MAD. Further starts from another learned potential lowered 5 of 50 cases by over 0.1 eV, by a median of 0.4 eV (19%) and up to 4.8, and the method says whether this case had those. No search annealed, so a lower form can still be missed, above all in a glass.", "notes": ["In PBEsol the oxide's inner atoms hold a little charge at the Fermi level, in the tails of the electrode's states or in states of their own.", "In HSE06 the spins of far atoms differ from the clean stack's, which adds noise to that energy."], "conventions": "A formation energy exchanges atoms with N₂ molecules. Edges and peaks count from the Fermi level, and the near atoms' places from the defect, with z rising through the oxide from interface 1 to 2. The barrier runs from the Fermi level to the oxide's conduction edge. The bands' shift fades towards a far electrode because the two are shorted. The barrier's shift follows that of the bands back to the nearer interface, and a positive one raises the electrode's effective work function. A peak is one in the density of Kohn–Sham states on the oxide's atoms near the defect, between −5 and +2.8 eV, and isn't a charge transition level. An orbital of both spins that lay wholly on those atoms would count as two states.", "formation_energy_eV": {"HSE06": -3.01, "LAK": -2.97, "r²SCAN": -3.24, "PBEsol": -3.08}, "electron_barrier_of_the_clean_interface_eV": {"HSE06": 0.73, "LAK": 0.58, "r²SCAN": 0.5, "PBEsol": 0.34}, "shift_of_that_barrier_eV": {"HSE06": -0.04, "LAK": -0.04, "r²SCAN": -0.03, "PBEsol": -0.02}, "agreement_of_the_functionals": {"formation_energy": "the same sign in all, with a spread of 0.27 eV, or 9% of its mean size", "shift_of_the_barrier": "within 0.02 eV of zero in some, with a spread of 0.02 eV"}, "relaxed_structure": {"r²SCAN": {"bonds_angstrom": {"N357": {"Ti125": 2.11, "Hf158": 2.14, "Hf159": 2.17, "Ti122": 2.18, "Ti121": 2.34}}, "largest_move_of_a_host_atom_angstrom": {"within 5 Å": 0.33, "beyond": 0.12}, "near_atoms_angstrom": {"N357": [0.0, 0.0, 0.0], "Ti125": [1.21, -0.86, -1.51], "Hf158": [1.74, 0.78, 0.98], "Hf159": [-0.16, -1.73, 1.29], "Ti122": [-0.29, 1.64, -1.41], "Ti121": [-1.73, -0.78, -1.37], "O166": [-1.72, -0.58, 1.95], "O182": [0.87, -0.3, 2.65], "O145": [1.25, 2.52, -0.21], "O146": [1.23, -2.63, -0.15], "N105": [1.23, 0.91, -2.6], "O148": [-1.66, 2.54, -0.01], "Hf154": [-2.49, 1.16, 1.34], "N104": [-0.32, -1.72, -2.56], "O147": [-1.68, -2.63, 0.02], "N101": [-1.86, 0.92, -2.57], "O142": [-3.44, 0.15, -0.16]}}}, "other_minima_without_the_electronic_search": {"r²SCAN": [{"eV_higher": 0.48, "bonded_to": "three Ti and two Hf"}, {"eV_higher": 0.52, "bonded_to": "three Ti and one Hf"}, {"eV_higher": 1.15, "bonded_to": "three Ti and two Hf"}]}, "electrons": {"HSE06": {"oxide_edges_nearest_the_defect_in_the_clean_stack_eV": {"valence": -4.95, "conduction": 0.73}, "those_edges_as_the_layer_of_defects_shifts_them_eV": {"valence": -4.98, "conduction": 0.7}, "peaks_that_it_adds_in_that_gap": [{"eV": -4.81, "state": "filled", "states_on_the_near_atoms": 1.2, "mostly_on": ["N357", "O166"]}], "bader_electrons_gained_by_the_electrode": -0.78, "bader_charges": {"N357": -1.88, "Ti125": 1.61, "Hf158": 2.07, "Hf159": 2.63, "Ti122": 1.82, "Ti121": 1.68}, "their_changes_from_the_clean_stack": {"Ti125": 0.28, "Hf158": 0.52, "Hf159": 0.46, "Ti122": 0.18, "Ti121": 0.23}, "spin_on_the_near_atoms_muB": 0.32, "shift_of_the_oxide's_bands_eV_by_distance_from_that_interface": {"4 Å": -0.02, "7 Å": -0.02, "9 Å": -0.01, "12 Å": 0.0, "15 Å": 0.01}}, "LAK": {"oxide_edges_nearest_the_defect_in_the_clean_stack_eV": {"valence": -4.22, "conduction": 0.58}, "those_edges_as_the_layer_of_defects_shifts_them_eV": {"valence": -4.25, "conduction": 0.56}, "peaks_that_it_adds_in_that_gap": "none found", "bader_electrons_gained_by_the_electrode": -0.83, "bader_charges": {"N357": -1.91, "Ti125": 1.65, "Hf158": 1.99, "Hf159": 2.64, "Ti122": 1.84, "Ti121": 1.71}, "their_changes_from_the_clean_stack": {"Ti125": 0.28, "Hf158": 0.55, "Hf159": 0.48, "Ti122": 0.18, "Ti121": 0.26}, "spin_on_the_near_atoms_muB": 0.02, "shift_of_the_oxide's_bands_eV_by_distance_from_that_interface": {"4 Å": -0.03, "7 Å": -0.02, "9 Å": -0.01, "12 Å": 0.0, "15 Å": 0.01}}, "r²SCAN": {"oxide_edges_nearest_the_defect_in_the_clean_stack_eV": {"valence": -4.09, "conduction": 0.5}, "those_edges_as_the_layer_of_defects_shifts_them_eV": {"valence": -4.11, "conduction": 0.47}, "peaks_that_it_adds_in_that_gap": "none found", "bader_electrons_gained_by_the_electrode": -0.76, "bader_charges": {"N357": -1.85, "Ti125": 1.57, "Hf158": 2.02, "Hf159": 2.58, "Ti122": 1.78, "Ti121": 1.66}, "their_changes_from_the_clean_stack": {"Ti125": 0.27, "Hf158": 0.51, "Hf159": 0.48, "Ti122": 0.18, "Ti121": 0.23}, "spin_on_the_near_atoms_muB": 0.01, "shift_of_the_oxide's_bands_eV_by_distance_from_that_interface": {"4 Å": -0.02, "7 Å": -0.02, "9 Å": -0.01, "12 Å": 0.0, "15 Å": 0.01}}, "PBEsol": {"oxide_edges_nearest_the_defect_in_the_clean_stack_eV": {"valence": -3.63, "conduction": 0.34}, "those_edges_as_the_layer_of_defects_shifts_them_eV": {"valence": -3.65, "conduction": 0.33}, "peaks_that_it_adds_in_that_gap": "none found", "bader_electrons_gained_by_the_electrode": -0.7, "bader_charges": {"N357": -1.75, "Ti125": 1.47, "Hf158": 1.98, "Hf159": 2.46, "Ti122": 1.69, "Ti121": 1.58}, "their_changes_from_the_clean_stack": {"Ti125": 0.27, "Hf158": 0.46, "Hf159": 0.45, "Ti122": 0.17, "Ti121": 0.2}, "spin_on_the_near_atoms_muB": 0.0, "shift_of_the_oxide's_bands_eV_by_distance_from_that_interface": {"4 Å": -0.01, "7 Å": -0.01, "9 Å": 0.0, "12 Å": 0.0, "15 Å": 0.01}}}, "run_times": ["survey of an interstitial's places with the learned potential PET-MAD (357 atoms): 275 s on 16 vCPUs (AMD EPYC).", "search of the defect's forms with the learned potential PET-MAD (357 atoms): 332 s on 16 vCPUs (AMD EPYC).", "relaxation with r²SCAN, 6 runs (356 to 357 atoms): 173 to 1,885 s each on 32 vCPUs (AMD EPYC, Intel Xeon).", "single point with r²SCAN, 2 runs (356 to 357 atoms): 1,920 to 2,931 s each on 32 vCPUs (AMD EPYC).", "relaxations with a learned potential, and not DFT (357 atoms): 14 s on one shared H100.", "single point with r²SCAN, 2 runs (356 to 357 atoms): 113 to 140 s each on one H200.", "single point with HSE06, 2 runs (356 to 357 atoms): 1,502 to 3,213 s each on one H200.", "single point with LAK, 2 runs (356 to 357 atoms): 3,571 to 3,915 s each on 32 vCPUs (AMD EPYC).", "single point with PBEsol, 2 runs (356 to 357 atoms): 675 to 999 s each on 32 vCPUs (AMD EPYC)."]}